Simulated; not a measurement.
{"formula": "Na2LiCrH6", "space_group": "Fm-3m", "property": "band gap", "method": {"name": "HSE06, without phonons or spin–orbit coupling", "program": "dft", "known_error": "In our tests on 44 magnetic insulators of 3d metals, HSE06 missed the measured gap, mostly an edge of absorption, by 0.7 eV on average, and was usually too wide."}, "notes": ["Whether the gap is direct is judged in the zone of the magnetic cell, which is 4 times as large as the crystal's primitive cell and folds its bands.", "HSE06 can open a false gap in a magnetic chalcogenide, pnictide or intermetallic compound of V, Cr, Fe, Co or Ni that is really a metal, or make a real gap far too wide: in one of our tests three times the measured one.", "Excitations within a partly filled d shell can absorb light far below this gap.", "The remaining notes are on the crystal's structure and ground state.", "r²SCAN can choose the wrong magnetic order, or give one to a crystal that really has none."], "values": {"band_gap_eV": 4.88, "gap_type": "indirect", "least_direct_gap_eV": 5.08}, "structure": {"cell": {"a": 7.31}, "sites": [["Na", "8c", 0.25, 0.25, 0.25], ["Li", "4a", 0, 0, 0], ["Cr", "4b", 0.5, 0.5, 0.5], ["H", "24e", 0.265, 0, 0]], "relaxed_in": "r²SCAN", "starting_structure": "a calculated one from the Alexandria database"}, "ground_state": {"method": "r²SCAN", "program": "dft", "energy_above_hull_meV_per_atom": 0, "band_gap_eV": 3.47, "magnetic_order": "antiferromagnetic"}, "run_times": {"this_property": ["HSE06 single point with band energies (40 atoms, 16 k-points, bands at 2 k-points, spin-polarised): 32 s on 16 vCPUs (AMD EPYC)."]}}